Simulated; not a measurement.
{"formula": "PaSe2I2", "space_group": "C2/m", "property": "magnetic ground state among collinear orders", "method": {"name": "r²SCAN+rVV10", "program": "dft", "known_error": "On compounds of Ce, Yb and the actinides in our tests, it told rightly whether a magnet has a net moment or is an antiferromagnet in 29 of 41, and gave moments to 30 of 43 that have no magnetic order. Its competing phases and elements may have used any of our builds. Put on one zero, their energies agreed within 0.13 meV per atom in nine of ten, but about one magnetic run in fifty ended in another state."}, "notes": ["The moments are spins alone, and a site's is that within a sphere whose radius is about 0.4 of its atom's shortest bond.", "The values with spin–orbit coupling rest on a further run, with no atom moved and the spins started along c. All the others leave it out.", "Few compounds of Pa have been made, so a missing competing phase is likelier than usual.", "A partly filled 5f shell has several states in r²SCAN, and a calculation can end in one that is up to 0.1 eV per atom above the lowest, with another gap and another ranking of the magnetic orders.", "The moments on protactinium are the spins alone, without the orbital moment, which opposes the spin and is usually as large or larger. The real moments on protactinium, and their order, may be quite different, or they may vanish.", "r²SCAN puts the filled 5f levels of protactinium too high and the empty ones too low, so the real gap may be much wider than r²SCAN's, as it was by 1.5 to 2 eV in our tests of three dioxides.", "The ground state's band edges weren't searched for again with spin–orbit coupling, so its gap with that may be too wide. The ground state's two gaps alone don't show whether spin–orbit coupling has inverted the bands."], "caution": "Some of these results are doubtful; see the notes after them.", "values": {"magnetic_order": "ferromagnetic", "kind_of_order_is_decided_in_this_method": false, "net_moment_μB_per_formula_unit": 1.0, "magnetisation_T": 0.065, "site_moments_μB": {"Pa": 0.92}, "with_spin_orbit": {"sizes_of_spin_moments_μB": {"Pa": 0.82}, "net_spin_moment_μB_per_formula_unit": 0.93}, "without_it_on_the_same_k_points": {"sizes_of_spin_moments_μB": {"Pa": 0.92}, "net_spin_moment_μB_per_formula_unit": 1.0}, "list_of_orders_from_another_structure_or_filling": [{"order": "spins opposed in none of the Pa–Pa pairs at 3.59 Å, half at 4.84 Å and all at 7.67 Å", "energy_meV_per_magnetic_atom": -9.0}, {"order": "spins opposed in none of the Pa–Pa pairs at 3.59 Å, half at 4.84 Å and none at 7.67 Å", "energy_meV_per_magnetic_atom": -8.0}, {"order": "parallel spins", "energy_meV_per_magnetic_atom": 0}, {"order": "spins opposed in none of the Pa–Pa pairs at 3.59 Å, none at 4.84 Å and all at 7.67 Å", "energy_meV_per_magnetic_atom": 0.0}, {"order": "spins opposed in all of the Pa–Pa pairs at 3.59 Å, half at 4.84 Å and none at 7.67 Å", "energy_meV_per_magnetic_atom": 26}]}, "structure": {"cell": {"a": 7.567, "b": 13.326, "c": 7.664, "beta": 111.05}, "sites": [["Pa", "4g", 0, 0.1372, 0], ["Se", "4i", 0.1338, 0, 0.3165], ["Se", "4i", 0.319, 0, 0.1275], ["I", "8j", 0.237, 0.1972, 0.7471]], "relaxed_in": "r²SCAN+rVV10", "starting_structure": "a calculated one from the Alexandria database"}, "ground_state": {"method": "r²SCAN+rVV10", "program": "dft", "energy_above_hull_meV_per_atom": 48}, "notes_on_the_results": {"notes": ["By their coarse meshes of k-points, the list's energies can be several meV off.", "The runs in the list of orders had another structure, spin state or filling of the orbitals than the ground state, so their energies don't measure the coupling of its spins.", "The magnetic order is undecided, since an order that lay near or below parallel spins in rougher runs has no final run on this structure. The values are for the lowest that has one.", "This is the lowest state found from 19 collinear starts. The list's distances and energies, per Pa, are from rougher runs with fewer k-points, on the structure to which parallel spins first relaxed. With the two compared states relaxed and with the full k-points, the best other state lies 1.5 meV per Pa higher. The list leaves out further states, from +8.2 up.", "Parallel spins gain 22 meV per Pa by a distortion that changes the crystal's symmetry, to which an opposed order led. Much of that gain may come from another filling of the f orbitals, and not from the atoms' moves.", "A distortion to a lower symmetry strains the crystal by up to 0.2% and shifts atoms by up to 0.03 Å, which is averaged out in the structure that is given. Before that averaging, Pa has 4 Se at 2.88 to 2.94 Å.", "Another order, which lay 8.0 meV per Pa below parallel spins in the rougher runs, has no final run on this state's structure. So their lead may be smaller."]}}